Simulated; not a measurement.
{"material": "amorphous Ba₀.₇Sr₀.₃O₁ on GaN", "family": "amorphous insulators on GaN and silicon carbide", "design": {"channel": "GaN", "host": "Ba", "guest": "Sr", "share": 0.3, "nitrogen": 0}, "what": "one periodic stack of amorphous Ba₀.₇Sr₀.₃O₁ and GaN(0001), with two interfaces", "formula": "Ba35Ga120Sr15H18N120O59", "method": "Quenched from the melt with the learned potential PET-MAD, and partly relaxed in r²SCAN with the channel's inner planes held. The barriers use this stack's line-up, HSE06 edges for the channel, and dielectric-dependent PBE0 edges for the vibrating glass. The channel is two mirrored halves, whose backs are capped with hydrogen and face each other across a gap.", "check_against_measurements": {"summary": "Barriers for holes were compared with 18 photoemission values from three groups, mostly of simple oxides on GaN. A change of insulator within one group's values was 0.63 eV off, against 1.03 eV for predicting no change, but among the metal oxides alone it was hardly better than predicting no change. Barriers for electrons failed the same check (1.6 eV off, no better than no change), and oxynitrides, the interface's own dipole and the other properties are unchecked.", "properties": {"barrier for holes": {"bar": "missed, with an error in a change of 0.63 eV, where 0.5 was allowed and predicting no change gives 1.03", "least_change_taken_as_resolved": "0.65 eV"}}, "failed": {"barrier for electrons": "an error in a change of 1.63 eV, against a bar of 0.50 and 1.60 for predicting no change"}}, "known_limit": "Against 12 measured cases on GaN and SiC, ten of this method's conduction edges were within about 0.8 eV, as often high as low. MgO's was about 3 eV too low, and that of an oxide of Al and Ti 1.5 eV too high. So a change in the barrier for electrons between insulators was no better than predicting none.", "caveats": ["By our own rule, a cell is partly crystallised if its cations' strongest Bragg peak is over half a perfect crystal's. Glassy ones have 0.15 to 0.4 of it, and some lie between.", "The hybrid's gaps of these glasses can miss those of real films by about 2 eV either way. Silica's is 9.9 eV against a measured 8.9 (Afanas'ev and Stesmans, 2000), and MgO's barriers on GaN are 2.3 eV for holes and 0.1 for electrons, against a measured 1.2 and 2.8 (Supardan and colleagues, 2019)."], "quench_ps": 13.8, "partly_crystallised": false, "strongest_bragg_peak_of_the_cations": 0.405, "barriers_ev": {"electrons": 0.246, "holes": 0.227}, "r2scan_gap_at_one_k_point_ev": 1.878, "largest_force_left_ev_angstrom": 0.089, "structure_from_learned_potential": {"lattice_angstrom": [[9.567, 5.524, 0.0], [-9.567, 5.524, 0.0], [0.0, 0.0, 55.313]], "sites_fractional": [["Ga", 0.0097, 0.5068, 0.5112], ["Ga", 0.17, 0.8412, 0.51], ["Ga", 0.9987, 0.0104, 0.5097], ["Ga", 0.1835, 0.3347, 0.5022], ["Ga", 0.3371, 0.6639, 0.5083], ["Ga", 0.332, 0.1828, 0.5031], ["Ga", 0.4812, 0.4792, 0.5041], ["Ga", 0.6695, 0.8267, 0.5093], ["Ga", 0.5013, 0.9976, 0.5105], ["Ga", 0.6574, 0.3265, 0.5086], ["Ga", 0.8285, 0.6597, 0.5], ["Ga", 0.8345, 0.1722, 0.5096], ["N", 0.1712, 0.6743, 0.4974], ["N", 0.3356, 0.0088, 0.4976], ["N", 0.1579, 0.1585, 0.4927], ["N", 0.3357, 0.5064, 0.4923], ["N", 0.5037, 0.8328, 0.4973], ["N", 0.505, 0.3325, 0.4923], ["N", 0.6566, 0.6539, 0.4958], ["N", 0.8302, 0.001, 0.497], ["N", 0.6655, 0.1649, 0.4967], ["N", 0.835, 0.4938, 0.4972], ["N", 0.9955, 0.8344, 0.4977], ["N", 0.0101, 0.3385, 0.4977], ["Ga", 0.1673, 0.6674, 0.4616], ["Ga", 0.3347, 0.0005, 0.4612], ["Ga", 0.1648, 0.1646, 0.4584], ["Ga", 0.3338, 0.5021, 0.4582], ["Ga", 0.5006, 0.8337, 0.4615], ["Ga", 0.5017, 0.3335, 0.4583], ["Ga", 0.6634, 0.6661, 0.4596], ["Ga", 0.8329, 0.0007, 0.4614], ["Ga", 0.6659, 0.1653, 0.4613], ["Ga", 0.8336, 0.4958, 0.4603], ["Ga", 0.0027, 0.8367, 0.4605], ["Ga", 0.9998, 0.3338, 0.4611], ["N", 0.0, 0.5, 0.4487], ["N", 0.1667, 0.8333, 0.4487], ["N", 0.0, 0.0, 0.4487], ["N", 0.1667, 0.3333, 0.4487], ["N", 0.3333, 0.6667, 0.4487], ["N", 0.3333, 0.1667, 0.4487], ["N", 0.5, 0.5, 0.4487], ["N", 0.6667, 0.8333, 0.4487], ["N", 0.5, 0.0, 0.4487], ["N", 0.6667, 0.3333, 0.4487], ["N", 0.8333, 0.6667, 0.4487], ["N", 0.8333, 0.1667, 0.4487], ["Ga", 0.0, 0.5, 0.4133], ["Ga", 0.1667, 0.8333, 0.4133], ["Ga", 0.0, 0.0, 0.4133], ["Ga", 0.1667, 0.3333, 0.4133], ["Ga", 0.3333, 0.6667, 0.4133], ["Ga", 0.3333, 0.1667, 0.4133], ["Ga", 0.5, 0.5, 0.4133], ["Ga", 0.6667, 0.8333, 0.4133], ["Ga", 0.5, 0.0, 0.4133], ["Ga", 0.6667, 0.3333, 0.4133], ["Ga", 0.8333, 0.6667, 0.4133], ["Ga", 0.8333, 0.1667, 0.4133], ["N", 0.1667, 0.6667, 0.4018], ["N", 0.3333, 1.0, 0.4018], ["N", 0.1667, 0.1667, 0.4018], ["N", 0.3333, 0.5, 0.4018], ["N", 0.5, 0.8333, 0.4018], ["N", 0.5, 0.3333, 0.4018], ["N", 0.6667, 0.6667, 0.4018], ["N", 0.8333, 1.0, 0.4018], ["N", 0.6667, 0.1667, 0.4018], ["N", 0.8333, 0.5, 0.4018], ["N", 0.0, 0.8333, 0.4018], ["N", 1.0, 0.3333, 0.4018], ["Ga", 0.1667, 0.6667, 0.3664], ["Ga", 0.3333, 1.0, 0.3664], ["Ga", 0.1667, 0.1667, 0.3664], ["Ga", 0.3333, 0.5, 0.3664], ["Ga", 0.5, 0.8333, 0.3664], ["Ga", 0.5, 0.3333, 0.3664], ["Ga", 0.6667, 0.6667, 0.3664], ["Ga", 0.8333, 1.0, 0.3664], ["Ga", 0.6667, 0.1667, 0.3664], ["Ga", 0.8333, 0.5, 0.3664], ["Ga", 0.0, 0.8333, 0.3664], ["Ga", 1.0, 0.3333, 0.3664], ["N", 0.0, 0.5, 0.3548], ["N", 0.1667, 0.8333, 0.3548], ["N", 0.0, 0.0, 0.3548], ["N", 0.1667, 0.3333, 0.3548], ["N", 0.3333, 0.6667, 0.3548], ["N", 0.3333, 0.1667, 0.3548], ["N", 0.5, 0.5, 0.3548], ["N", 0.6667, 0.8333, 0.3548], ["N", 0.5, 0.0, 0.3548], ["N", 0.6667, 0.3333, 0.3548], ["N", 0.8333, 0.6667, 0.3548], ["N", 0.8333, 0.1667, 0.3548], ["Ga", 0.0, 0.5, 0.3194], ["Ga", 0.1667, 0.8333, 0.3194], ["Ga", 0.0, 0.0, 0.3194], ["Ga", 0.1667, 0.3333, 0.3194], ["Ga", 0.3333, 0.6667, 0.3194], ["Ga", 0.3333, 0.1667, 0.3194], ["Ga", 0.5, 0.5, 0.3194], ["Ga", 0.6667, 0.8333, 0.3194], ["Ga", 0.5, 0.0, 0.3194], ["Ga", 0.6667, 0.3333, 0.3194], ["Ga", 0.8333, 0.6667, 0.3194], ["Ga", 0.8333, 0.1667, 0.3194], ["N", 0.1667, 0.6667, 0.3079], ["N", 0.3333, 1.0, 0.3079], ["N", 0.1667, 0.1667, 0.3079], ["N", 0.3333, 0.5, 0.3079], ["N", 0.5, 0.8333, 0.3079], ["N", 0.5, 0.3333, 0.3079], ["N", 0.6667, 0.6667, 0.3079], ["N", 0.8333, 1.0, 0.3079], ["N", 0.6667, 0.1667, 0.3079], ["N", 0.8333, 0.5, 0.3079], ["N", 0.0, 0.8333, 0.3079], ["N", 1.0, 0.3333, 0.3079], ["H", 0.3333, 1.0, 0.2894], ["H", 0.1667, 0.1667, 0.2894], ["H", 0.3333, 0.5, 0.2894], ["H", 0.5, 0.8333, 0.2894], ["H", 0.6667, 0.6667, 0.2894], ["H", 0.6667, 0.1667, 0.2894], ["H", 0.8333, 0.5, 0.2894], ["H", 0.0, 0.8333, 0.2894], ["H", 1.0, 0.3333, 0.2894], ["Ga", 0.9998, 0.5102, 0.9994], ["Ga", 0.1801, 0.8238, 0.0001], ["Ga", 0.0028, 0.9988, 0.9959], ["Ga", 0.1615, 0.3368, 0.9966], ["Ga", 0.3377, 0.6862, 0.0026], ["Ga", 0.3315, 0.1656, 0.9982], ["Ga", 0.5006, 0.5026, 0.0055], ["Ga", 0.6646, 0.8227, 0.9973], ["Ga", 0.4827, 0.9827, 0.0025], ["Ga", 0.6645, 0.3341, 0.9984], ["Ga", 0.8414, 0.664, 0.0057], ["Ga", 0.8191, 0.1559, 0.9966], ["N", 0.1656, 0.6597, 0.0145], ["N", 0.3273, 0.0017, 0.0129], ["N", 0.1646, 0.1702, 0.0095], ["N", 0.3338, 0.5082, 0.0097], ["N", 0.5122, 0.8346, 0.0134], ["N", 0.4971, 0.3334, 0.0114], ["N", 0.6729, 0.6647, 0.0124], ["N", 0.8325, 0.9935, 0.009], ["N", 0.6545, 0.16, 0.0101], ["N", 0.8292, 0.4935, 0.013], ["N", 0.0091, 0.8336, 0.0098], ["N", 0.9908, 0.3318, 0.0088], ["Ga", 0.1656, 0.6658, 0.0485], ["Ga", 0.3325, 0.0009, 0.0475], ["Ga", 0.1662, 0.1671, 0.0454], ["Ga", 0.3307, 0.5, 0.047], ["Ga", 0.5026, 0.834, 0.048], ["Ga", 0.4997, 0.331, 0.0471], ["Ga", 0.6677, 0.6684, 0.0482], ["Ga", 0.8336, 0.9996, 0.0452], ["Ga", 0.6661, 0.166, 0.0461], ["Ga", 0.8329, 0.4974, 0.0479], ["Ga", 0.0037, 0.8366, 0.0467], ["Ga", 0.9982, 0.3326, 0.0453], ["N", 0.0, 0.5, 0.0585], ["N", 0.1667, 0.8333, 0.0585], ["N", 0.0, 0.0, 0.0585], ["N", 0.1667, 0.3333, 0.0585], ["N", 0.3333, 0.6667, 0.0585], ["N", 0.3333, 0.1667, 0.0585], ["N", 0.5, 0.5, 0.0585], ["N", 0.6667, 0.8333, 0.0585], ["N", 0.5, 0.0, 0.0585], ["N", 0.6667, 0.3333, 0.0585], ["N", 0.8333, 0.6667, 0.0585], ["N", 0.8333, 0.1667, 0.0585], ["Ga", 0.0, 0.5, 0.0939], ["Ga", 0.1667, 0.8333, 0.0939], ["Ga", 0.0, 0.0, 0.0939], ["Ga", 0.1667, 0.3333, 0.0939], ["Ga", 0.3333, 0.6667, 0.0939], ["Ga", 0.3333, 0.1667, 0.0939], ["Ga", 0.5, 0.5, 0.0939], ["Ga", 0.6667, 0.8333, 0.0939], ["Ga", 0.5, 0.0, 0.0939], ["Ga", 0.6667, 0.3333, 0.0939], ["Ga", 0.8333, 0.6667, 0.0939], ["Ga", 0.8333, 0.1667, 0.0939], ["N", 0.1667, 0.6667, 0.1055], ["N", 0.3333, 1.0, 0.1055], ["N", 0.1667, 0.1667, 0.1055], ["N", 0.3333, 0.5, 0.1055], ["N", 0.5, 0.8333, 0.1055], ["N", 0.5, 0.3333, 0.1055], ["N", 0.6667, 0.6667, 0.1055], ["N", 0.8333, 1.0, 0.1055], ["N", 0.6667, 0.1667, 0.1055], ["N", 0.8333, 0.5, 0.1055], ["N", 0.0, 0.8333, 0.1055], ["N", 1.0, 0.3333, 0.1055], ["Ga", 0.1667, 0.6667, 0.1409], ["Ga", 0.3333, 1.0, 0.1409], ["Ga", 0.1667, 0.1667, 0.1409], ["Ga", 0.3333, 0.5, 0.1409], ["Ga", 0.5, 0.8333, 0.1409], ["Ga", 0.5, 0.3333, 0.1409], ["Ga", 0.6667, 0.6667, 0.1409], ["Ga", 0.8333, 1.0, 0.1409], ["Ga", 0.6667, 0.1667, 0.1409], ["Ga", 0.8333, 0.5, 0.1409], ["Ga", 0.0, 0.8333, 0.1409], ["Ga", 1.0, 0.3333, 0.1409], ["N", 0.0, 0.5, 0.1524], ["N", 0.1667, 0.8333, 0.1524], ["N", 0.0, 0.0, 0.1524], ["N", 0.1667, 0.3333, 0.1524], ["N", 0.3333, 0.6667, 0.1524], ["N", 0.3333, 0.1667, 0.1524], ["N", 0.5, 0.5, 0.1524], ["N", 0.6667, 0.8333, 0.1524], ["N", 0.5, 0.0, 0.1524], ["N", 0.6667, 0.3333, 0.1524], ["N", 0.8333, 0.6667, 0.1524], ["N", 0.8333, 0.1667, 0.1524], ["Ga", 0.0, 0.5, 0.1878], ["Ga", 0.1667, 0.8333, 0.1878], ["Ga", 0.0, 0.0, 0.1878], ["Ga", 0.1667, 0.3333, 0.1878], ["Ga", 0.3333, 0.6667, 0.1878], ["Ga", 0.3333, 0.1667, 0.1878], ["Ga", 0.5, 0.5, 0.1878], ["Ga", 0.6667, 0.8333, 0.1878], ["Ga", 0.5, 0.0, 0.1878], ["Ga", 0.6667, 0.3333, 0.1878], ["Ga", 0.8333, 0.6667, 0.1878], ["Ga", 0.8333, 0.1667, 0.1878], ["N", 0.1667, 0.6667, 0.1994], ["N", 0.3333, 1.0, 0.1994], ["N", 0.1667, 0.1667, 0.1994], ["N", 0.3333, 0.5, 0.1994], ["N", 0.5, 0.8333, 0.1994], ["N", 0.5, 0.3333, 0.1994], ["N", 0.6667, 0.6667, 0.1994], ["N", 0.8333, 1.0, 0.1994], ["N", 0.6667, 0.1667, 0.1994], ["N", 0.8333, 0.5, 0.1994], ["N", 0.0, 0.8333, 0.1994], ["N", 1.0, 0.3333, 0.1994], ["H", 0.3333, 1.0, 0.2178], ["H", 0.1667, 0.1667, 0.2178], ["H", 0.3333, 0.5, 0.2178], ["H", 0.5, 0.8333, 0.2178], ["H", 0.6667, 0.6667, 0.2178], ["H", 0.6667, 0.1667, 0.2178], ["H", 0.8333, 0.5, 0.2178], ["H", 0.0, 0.8333, 0.2178], ["H", 1.0, 0.3333, 0.2178], ["Ba", 0.7488, 0.7527, 0.6183], ["O", 0.3013, 0.776, 0.7331], ["O", 0.1665, 0.5826, 0.9144], ["O", 0.5557, 0.134, 0.8571], ["O", 0.9142, 0.4402, 0.7944], ["O", 0.9507, 0.1851, 0.9114], ["O", 0.1046, 0.7526, 0.8639], ["Ba", 0.1846, 0.9648, 0.7201], ["Ba", 0.5069, 0.5559, 0.565], ["Ba", 0.2187, 0.1889, 0.6188], ["Ba", 0.1451, 0.496, 0.7752], ["O", 0.7982, 0.0225, 0.7518], ["Sr", 0.7974, 0.3789, 0.565], ["O", 0.6674, 0.7301, 0.6917], ["O", 0.9276, 0.3308, 0.6708], ["O", 0.3575, 0.6311, 0.8592], ["O", 0.018, 0.5244, 0.5444], ["Sr", 0.6561, 0.5127, 0.9374], ["O", 0.2668, 0.5867, 0.6811], ["Ba", 0.667, 0.3051, 0.8223], ["Sr", 0.3046, 0.7756, 0.8892], ["O", 0.1184, 0.1401, 0.8498], ["O", 0.8395, 0.2035, 0.5421], ["O", 0.5849, 0.0289, 0.6524], ["Ba", 0.918, 0.8635, 0.6712], ["O", 0.0177, 0.0451, 0.7072], ["O", 0.6801, 0.364, 0.9662], ["Ba", 0.9472, 0.3733, 0.9421], ["O", 0.0259, 0.051, 0.5421], ["O", 0.3396, 0.8326, 0.9789], ["Sr", 0.5728, 0.4913, 0.6786], ["O", 0.7467, 0.5773, 0.5862], ["Sr", 0.8061, 0.8327, 0.728], ["Sr", 0.4789, 0.3559, 0.7505], ["O", 0.0118, 0.3533, 0.7357], ["O", 0.6806, 0.3155, 0.91], ["O", 0.5449, 0.7584, 0.5973], ["Sr", 0.1958, 0.1864, 0.9403], ["Ba", 0.3553, 0.8378, 0.6729], ["Ba", 0.4698, 0.971, 0.6136], ["O", 0.2536, 0.7419, 0.6274], ["O", 0.1724, 0.366, 0.964], ["Ba", 0.1188, 0.5894, 0.8343], ["O", 0.508, 0.3905, 0.8007], ["Ba", 0.1809, 0.3253, 0.6843], ["O", 0.3829, 0.374, 0.6492], ["O", 0.1003, 0.263, 0.7913], ["O", 0.8446, 0.7103, 0.9136], ["O", 0.9309, 0.3308, 0.8568], ["Ba", 0.4915, 0.898, 0.8344], ["Ba", 0.0686, 0.6022, 0.7148], ["O", 0.2563, 0.3984, 0.593], ["Ba", 0.4583, 0.2576, 0.8837], ["Ba", 0.6895, 0.9865, 0.566], ["O", 0.7517, 0.2335, 0.6022], ["Ba", 0.6171, 0.8372, 0.7799], ["O", 0.5691, 0.8828, 0.9017], ["Sr", 0.5266, 0.5729, 0.8284], ["O", 0.6696, 0.8259, 0.8233], ["O", 0.5922, 0.0737, 0.7952], ["Ba", 0.3546, 0.6033, 0.9441], ["O", 0.7649, 0.5786, 0.6484], ["O", 0.332, 0.3302, 0.5272], ["Ba", 0.1359, 0.3578, 0.8832], ["Sr", 0.3822, 0.1213, 0.5556], ["Ba", 0.0722, 0.8046, 0.9398], ["O", 0.0179, 0.6084, 0.9712], ["Ba", 0.7895, 0.9465, 0.9361], ["O", 0.267, 0.1158, 0.7606], ["O", 0.4439, 0.4724, 0.9166], ["O", 0.2309, 0.0361, 0.9086], ["Sr", 0.0554, 0.1642, 0.7486], ["O", 0.6227, 0.6453, 0.7541], ["Ba", 0.9288, 0.1476, 0.8266], ["O", 0.3375, 0.609, 0.5395], ["O", 0.3074, 0.7337, 0.8001], ["Sr", 0.7834, 0.2284, 0.7674], ["O", 0.6106, 0.743, 0.9672], ["O", 0.9744, 0.7552, 0.7379], ["Ba", 0.7998, 0.2166, 0.7072], ["O", 0.6193, 0.5064, 0.861], ["Ba", 0.6249, 0.3642, 0.6182], ["Ba", 0.3517, 0.9277, 0.7707], ["Sr", 0.5575, 0.6618, 0.8863], ["O", 0.3518, 0.1557, 0.966], ["O", 0.3949, 0.147, 0.5976], ["Sr", 0.8206, 0.1537, 0.6386], ["O", 0.6921, 0.3422, 0.7418], ["Ba", 0.1041, 0.3147, 0.5569], ["O", 0.17, 0.8648, 0.5429], ["O", 0.009, 0.9795, 0.963], ["Sr", 0.7332, 0.1495, 0.8862], ["O", 0.9351, 0.006, 0.6316], ["O", 0.603, 0.322, 0.5399], ["Ba", 0.0097, 0.5802, 0.649], ["O", 0.3841, 0.395, 0.7135], ["O", 0.0998, 0.7827, 0.68], ["O", 0.7764, 0.1305, 0.9644], ["Ba", 0.3516, 0.5766, 0.6275], ["Ba", 0.8098, 0.5761, 0.7674], ["Ba", 0.2668, 0.1867, 0.8058], ["O", 0.4844, 0.9768, 0.5438], ["Ba", 0.2472, 0.7183, 0.5661], ["O", 0.7016, 0.7961, 0.5408], ["Ba", 0.8505, 0.5448, 0.8811], ["Ba", 0.445, 0.6473, 0.7184], ["Sr", 0.071, 0.9457, 0.8763], ["Ba", 0.5417, 0.1293, 0.9452], ["Ba", 0.9289, 0.8027, 0.5578]]}, "structure_after_r2scan": {"lattice_angstrom": [[9.567, 5.524, 0.0], [-9.567, 5.524, 0.0], [0.0, 0.0, 55.313]], "sites_fractional": [["Ga", 0.0089, 0.5063, 0.5111], ["Ga", 0.1703, 0.8408, 0.5103], ["Ga", 0.9989, 0.0094, 0.5098], ["Ga", 0.1827, 0.3343, 0.5025], ["Ga", 0.3369, 0.6624, 0.5088], ["Ga", 0.3319, 0.1826, 0.5035], ["Ga", 0.4815, 0.4787, 0.5048], ["Ga", 0.6697, 0.8264, 0.5096], ["Ga", 0.5016, 0.9979, 0.5106], ["Ga", 0.6575, 0.3266, 0.5085], ["Ga", 0.8284, 0.6602, 0.5005], ["Ga", 0.8349, 0.1718, 0.5097], ["N", 0.1717, 0.6739, 0.4974], ["N", 0.3358, 0.0088, 0.4976], ["N", 0.1583, 0.1589, 0.4928], ["N", 0.3359, 0.5051, 0.4925], ["N", 0.5035, 0.8322, 0.4974], ["N", 0.5044, 0.3322, 0.4923], ["N", 0.6565, 0.6538, 0.4958], ["N", 0.8305, 0.0005, 0.4969], ["N", 0.6661, 0.165, 0.4966], ["N", 0.8348, 0.4944, 0.497], ["N", 0.9962, 0.8342, 0.4975], ["N", 0.0098, 0.3383, 0.4974], ["Ga", 0.1676, 0.6676, 0.4618], ["Ga", 0.3348, 0.0007, 0.4614], ["Ga", 0.1649, 0.1647, 0.4586], ["Ga", 0.3339, 0.5021, 0.4585], ["Ga", 0.5006, 0.8336, 0.4618], ["Ga", 0.5016, 0.3336, 0.4585], ["Ga", 0.6632, 0.6658, 0.4599], ["Ga", 0.8329, 0.0007, 0.4616], ["Ga", 0.6659, 0.1653, 0.4615], ["Ga", 0.8335, 0.4962, 0.4606], ["Ga", 0.0026, 0.8366, 0.4608], ["Ga", 1.0, 0.3339, 0.4613], ["N", 0.0, 0.5, 0.4487], ["N", 0.1667, 0.8333, 0.4487], ["N", 0.0, 0.0, 0.4487], ["N", 0.1667, 0.3333, 0.4487], ["N", 0.3333, 0.6667, 0.4487], ["N", 0.3333, 0.1667, 0.4487], ["N", 0.5, 0.5, 0.4487], ["N", 0.6667, 0.8333, 0.4487], ["N", 0.5, 0.0, 0.4487], ["N", 0.6667, 0.3333, 0.4487], ["N", 0.8333, 0.6667, 0.4487], ["N", 0.8333, 0.1667, 0.4487], ["Ga", 0.0, 0.5, 0.4133], ["Ga", 0.1667, 0.8333, 0.4133], ["Ga", 0.0, 0.0, 0.4133], ["Ga", 0.1667, 0.3333, 0.4133], ["Ga", 0.3333, 0.6667, 0.4133], ["Ga", 0.3333, 0.1667, 0.4133], ["Ga", 0.5, 0.5, 0.4133], ["Ga", 0.6667, 0.8333, 0.4133], ["Ga", 0.5, 0.0, 0.4133], ["Ga", 0.6667, 0.3333, 0.4133], ["Ga", 0.8333, 0.6667, 0.4133], ["Ga", 0.8333, 0.1667, 0.4133], ["N", 0.1667, 0.6667, 0.4018], ["N", 0.3333, 1.0, 0.4018], ["N", 0.1667, 0.1667, 0.4018], ["N", 0.3333, 0.5, 0.4018], ["N", 0.5, 0.8333, 0.4018], ["N", 0.5, 0.3333, 0.4018], ["N", 0.6667, 0.6667, 0.4018], ["N", 0.8333, 1.0, 0.4018], ["N", 0.6667, 0.1667, 0.4018], ["N", 0.8333, 0.5, 0.4018], ["N", 0.0, 0.8333, 0.4018], ["N", 1.0, 0.3333, 0.4018], ["Ga", 0.1667, 0.6667, 0.3664], ["Ga", 0.3333, 1.0, 0.3664], ["Ga", 0.1667, 0.1667, 0.3664], ["Ga", 0.3333, 0.5, 0.3664], ["Ga", 0.5, 0.8333, 0.3664], ["Ga", 0.5, 0.3333, 0.3664], ["Ga", 0.6667, 0.6667, 0.3664], ["Ga", 0.8333, 1.0, 0.3664], ["Ga", 0.6667, 0.1667, 0.3664], ["Ga", 0.8333, 0.5, 0.3664], ["Ga", 0.0, 0.8333, 0.3664], ["Ga", 1.0, 0.3333, 0.3664], ["N", 0.0, 0.5, 0.3548], ["N", 0.1667, 0.8333, 0.3548], ["N", 0.0, 0.0, 0.3548], ["N", 0.1667, 0.3333, 0.3548], ["N", 0.3333, 0.6667, 0.3548], ["N", 0.3333, 0.1667, 0.3548], ["N", 0.5, 0.5, 0.3548], ["N", 0.6667, 0.8333, 0.3548], ["N", 0.5, 0.0, 0.3548], ["N", 0.6667, 0.3333, 0.3548], ["N", 0.8333, 0.6667, 0.3548], ["N", 0.8333, 0.1667, 0.3548], ["Ga", 0.0, 0.5, 0.3194], ["Ga", 0.1667, 0.8333, 0.3194], ["Ga", 0.0, 0.0, 0.3194], ["Ga", 0.1667, 0.3333, 0.3194], ["Ga", 0.3333, 0.6667, 0.3194], ["Ga", 0.3333, 0.1667, 0.3194], ["Ga", 0.5, 0.5, 0.3194], ["Ga", 0.6667, 0.8333, 0.3194], ["Ga", 0.5, 0.0, 0.3194], ["Ga", 0.6667, 0.3333, 0.3194], ["Ga", 0.8333, 0.6667, 0.3194], ["Ga", 0.8333, 0.1667, 0.3194], ["N", 0.1667, 0.6667, 0.3079], ["N", 0.3333, 1.0, 0.3079], ["N", 0.1667, 0.1667, 0.3079], ["N", 0.3333, 0.5, 0.3079], ["N", 0.5, 0.8333, 0.3079], ["N", 0.5, 0.3333, 0.3079], ["N", 0.6667, 0.6667, 0.3079], ["N", 0.8333, 1.0, 0.3079], ["N", 0.6667, 0.1667, 0.3079], ["N", 0.8333, 0.5, 0.3079], ["N", 0.0, 0.8333, 0.3079], ["N", 1.0, 0.3333, 0.3079], ["H", 0.3333, 1.0, 0.2894], ["H", 0.1667, 0.1667, 0.2894], ["H", 0.3333, 0.5, 0.2894], ["H", 0.5, 0.8333, 0.2894], ["H", 0.6667, 0.6667, 0.2894], ["H", 0.6667, 0.1667, 0.2894], ["H", 0.8333, 0.5, 0.2894], ["H", 0.0, 0.8333, 0.2894], ["H", 1.0, 0.3333, 0.2894], ["Ga", 0.9975, 0.5128, 0.0019], ["Ga", 0.1674, 0.8184, 0.9993], ["Ga", 0.004, 0.0021, 0.9966], ["Ga", 0.165, 0.3417, 0.9968], ["Ga", 0.3391, 0.687, 0.0025], ["Ga", 0.3324, 0.1656, 0.9982], ["Ga", 0.5047, 0.5043, 0.0055], ["Ga", 0.6673, 0.8251, 0.9975], ["Ga", 0.4797, 0.9791, 0.0018], ["Ga", 0.6655, 0.3359, 0.9988], ["Ga", 0.8556, 0.6657, 0.0015], ["Ga", 0.8197, 0.1584, 0.9966], ["N", 0.1677, 0.6613, 0.0146], ["N", 0.3244, 0.9977, 0.0121], ["N", 0.1675, 0.1747, 0.0096], ["N", 0.3372, 0.5104, 0.01], ["N", 0.5129, 0.8349, 0.0136], ["N", 0.4976, 0.3334, 0.0116], ["N", 0.6803, 0.6658, 0.0109], ["N", 0.8333, 0.9979, 0.0093], ["N", 0.6527, 0.159, 0.0098], ["N", 0.8272, 0.4924, 0.0139], ["N", 0.0085, 0.8411, 0.0115], ["N", 0.9923, 0.3348, 0.0088], ["Ga", 0.1664, 0.6666, 0.0486], ["Ga", 0.3315, 0.9999, 0.0469], ["Ga", 0.1663, 0.1673, 0.0453], ["Ga", 0.3314, 0.5006, 0.0468], ["Ga", 0.5028, 0.8344, 0.048], ["Ga", 0.4997, 0.3311, 0.047], ["Ga", 0.6705, 0.6691, 0.047], ["Ga", 0.8338, 0.9999, 0.0452], ["Ga", 0.6652, 0.1657, 0.0458], ["Ga", 0.8321, 0.4989, 0.0481], ["Ga", 0.0021, 0.8362, 0.0466], ["Ga", 0.9982, 0.3329, 0.0455], ["N", 0.0, 0.5, 0.0585], ["N", 0.1667, 0.8333, 0.0585], ["N", 0.0, 0.0, 0.0585], ["N", 0.1667, 0.3333, 0.0585], ["N", 0.3333, 0.6667, 0.0585], ["N", 0.3333, 0.1667, 0.0585], ["N", 0.5, 0.5, 0.0585], ["N", 0.6667, 0.8333, 0.0585], ["N", 0.5, 0.0, 0.0585], ["N", 0.6667, 0.3333, 0.0585], ["N", 0.8333, 0.6667, 0.0585], ["N", 0.8333, 0.1667, 0.0585], ["Ga", 0.0, 0.5, 0.0939], ["Ga", 0.1667, 0.8333, 0.0939], ["Ga", 0.0, 0.0, 0.0939], ["Ga", 0.1667, 0.3333, 0.0939], ["Ga", 0.3333, 0.6667, 0.0939], ["Ga", 0.3333, 0.1667, 0.0939], ["Ga", 0.5, 0.5, 0.0939], ["Ga", 0.6667, 0.8333, 0.0939], ["Ga", 0.5, 0.0, 0.0939], ["Ga", 0.6667, 0.3333, 0.0939], ["Ga", 0.8333, 0.6667, 0.0939], ["Ga", 0.8333, 0.1667, 0.0939], ["N", 0.1667, 0.6667, 0.1055], ["N", 0.3333, 1.0, 0.1055], ["N", 0.1667, 0.1667, 0.1055], ["N", 0.3333, 0.5, 0.1055], ["N", 0.5, 0.8333, 0.1055], ["N", 0.5, 0.3333, 0.1055], ["N", 0.6667, 0.6667, 0.1055], ["N", 0.8333, 1.0, 0.1055], ["N", 0.6667, 0.1667, 0.1055], ["N", 0.8333, 0.5, 0.1055], ["N", 0.0, 0.8333, 0.1055], ["N", 1.0, 0.3333, 0.1055], ["Ga", 0.1667, 0.6667, 0.1409], ["Ga", 0.3333, 1.0, 0.1409], ["Ga", 0.1667, 0.1667, 0.1409], ["Ga", 0.3333, 0.5, 0.1409], ["Ga", 0.5, 0.8333, 0.1409], ["Ga", 0.5, 0.3333, 0.1409], ["Ga", 0.6667, 0.6667, 0.1409], ["Ga", 0.8333, 1.0, 0.1409], ["Ga", 0.6667, 0.1667, 0.1409], ["Ga", 0.8333, 0.5, 0.1409], ["Ga", 0.0, 0.8333, 0.1409], ["Ga", 1.0, 0.3333, 0.1409], ["N", 0.0, 0.5, 0.1524], ["N", 0.1667, 0.8333, 0.1524], ["N", 0.0, 0.0, 0.1524], ["N", 0.1667, 0.3333, 0.1524], ["N", 0.3333, 0.6667, 0.1524], ["N", 0.3333, 0.1667, 0.1524], ["N", 0.5, 0.5, 0.1524], ["N", 0.6667, 0.8333, 0.1524], ["N", 0.5, 0.0, 0.1524], ["N", 0.6667, 0.3333, 0.1524], ["N", 0.8333, 0.6667, 0.1524], ["N", 0.8333, 0.1667, 0.1524], ["Ga", 0.0, 0.5, 0.1878], ["Ga", 0.1667, 0.8333, 0.1878], ["Ga", 0.0, 0.0, 0.1878], ["Ga", 0.1667, 0.3333, 0.1878], ["Ga", 0.3333, 0.6667, 0.1878], ["Ga", 0.3333, 0.1667, 0.1878], ["Ga", 0.5, 0.5, 0.1878], ["Ga", 0.6667, 0.8333, 0.1878], ["Ga", 0.5, 0.0, 0.1878], ["Ga", 0.6667, 0.3333, 0.1878], ["Ga", 0.8333, 0.6667, 0.1878], ["Ga", 0.8333, 0.1667, 0.1878], ["N", 0.1667, 0.6667, 0.1994], ["N", 0.3333, 1.0, 0.1994], ["N", 0.1667, 0.1667, 0.1994], ["N", 0.3333, 0.5, 0.1994], ["N", 0.5, 0.8333, 0.1994], ["N", 0.5, 0.3333, 0.1994], ["N", 0.6667, 0.6667, 0.1994], ["N", 0.8333, 1.0, 0.1994], ["N", 0.6667, 0.1667, 0.1994], ["N", 0.8333, 0.5, 0.1994], ["N", 0.0, 0.8333, 0.1994], ["N", 1.0, 0.3333, 0.1994], ["H", 0.3333, 1.0, 0.2178], ["H", 0.1667, 0.1667, 0.2178], ["H", 0.3333, 0.5, 0.2178], ["H", 0.5, 0.8333, 0.2178], ["H", 0.6667, 0.6667, 0.2178], ["H", 0.6667, 0.1667, 0.2178], ["H", 0.8333, 0.5, 0.2178], ["H", 0.0, 0.8333, 0.2178], ["H", 1.0, 0.3333, 0.2178], ["Ba", 0.7547, 0.7453, 0.6191], ["O", 0.339, 0.8388, 0.7298], ["O", 0.1683, 0.6353, 0.9202], ["O", 0.565, 0.1622, 0.8569], ["O", 0.9297, 0.4763, 0.7959], ["O", 0.9548, 0.2097, 0.9117], ["O", 0.1139, 0.7719, 0.8646], ["Ba", 0.2082, 0.016, 0.7195], ["Ba", 0.5091, 0.557, 0.5661], ["Ba", 0.226, 0.1998, 0.6198], ["Ba", 0.1565, 0.5237, 0.7762], ["O", 0.8154, 0.056, 0.7506], ["Sr", 0.7946, 0.3763, 0.5655], ["O", 0.6934, 0.7552, 0.6931], ["O", 0.9666, 0.3317, 0.6664], ["O", 0.3686, 0.6518, 0.8605], ["O", 0.0134, 0.5222, 0.544], ["Sr", 0.6649, 0.5245, 0.9371], ["O", 0.2847, 0.6231, 0.6794], ["Ba", 0.6723, 0.3343, 0.8215], ["Sr", 0.314, 0.7947, 0.8898], ["O", 0.1218, 0.1646, 0.8509], ["O", 0.8416, 0.2023, 0.542], ["O", 0.5889, 0.0475, 0.6522], ["Ba", 0.9389, 0.8849, 0.6709], ["O", 0.0245, 0.0845, 0.707], ["O", 0.6917, 0.3776, 0.9668], ["Ba", 0.955, 0.3828, 0.9421], ["O", 0.0279, 0.0507, 0.542], ["O", 0.3409, 0.8261, 0.9783], ["Sr", 0.599, 0.5134, 0.68], ["O", 0.7457, 0.5726, 0.5866], ["Sr", 0.8291, 0.8614, 0.7292], ["Sr", 0.496, 0.4002, 0.7539], ["O", 0.0322, 0.3866, 0.7364], ["O", 0.6851, 0.3343, 0.9106], ["O", 0.5519, 0.7593, 0.5983], ["Sr", 0.2011, 0.1965, 0.9413], ["Ba", 0.3895, 0.8805, 0.6801], ["Ba", 0.4635, 0.9719, 0.6141], ["O", 0.2309, 0.7255, 0.6172], ["O", 0.1775, 0.3808, 0.9644], ["Ba", 0.1252, 0.6089, 0.8344], ["O", 0.5101, 0.4229, 0.803], ["Ba", 0.2148, 0.3641, 0.6829], ["O", 0.409, 0.3944, 0.6493], ["O", 0.1023, 0.2888, 0.7927], ["O", 0.8485, 0.7269, 0.9135], ["O", 0.9383, 0.3525, 0.858], ["Ba", 0.4962, 0.9284, 0.834], ["Ba", 0.0915, 0.6453, 0.7163], ["O", 0.2611, 0.4012, 0.5932], ["Ba", 0.4649, 0.2832, 0.884], ["Ba", 0.6902, 0.9877, 0.5668], ["O", 0.739, 0.2149, 0.6005], ["Ba", 0.6316, 0.8787, 0.7797], ["O", 0.5744, 0.9037, 0.9036], ["Sr", 0.5432, 0.6126, 0.8294], ["O", 0.6873, 0.8719, 0.8236], ["O", 0.6042, 0.1058, 0.7949], ["Ba", 0.3656, 0.6259, 0.9442], ["O", 0.7892, 0.5892, 0.6502], ["O", 0.3326, 0.3277, 0.5276], ["Ba", 0.141, 0.3606, 0.8812], ["Sr", 0.3832, 0.1234, 0.5561], ["Ba", 0.0845, 0.8179, 0.9375], ["O", 0.0003, 0.655, 0.9782], ["Ba", 0.7963, 0.9585, 0.936], ["O", 0.2782, 0.1528, 0.7618], ["O", 0.4538, 0.4915, 0.9164], ["O", 0.2338, 0.0581, 0.9084], ["Sr", 0.0723, 0.1961, 0.7507], ["O", 0.6383, 0.6843, 0.7552], ["Ba", 0.9219, 0.1637, 0.8264], ["O", 0.3355, 0.6049, 0.5397], ["O", 0.3162, 0.7645, 0.7999], ["Sr", 0.7991, 0.2693, 0.7664], ["O", 0.6171, 0.7606, 0.9665], ["O", 0.0088, 0.7992, 0.7394], ["Ba", 0.8591, 0.2069, 0.7046], ["O", 0.6326, 0.5355, 0.8616], ["Ba", 0.6308, 0.3617, 0.6207], ["Ba", 0.3606, 0.9625, 0.7706], ["Sr", 0.5693, 0.6837, 0.8876], ["O", 0.3585, 0.1628, 0.966], ["O", 0.3981, 0.1533, 0.5984], ["Sr", 0.8267, 0.1526, 0.6363], ["O", 0.7103, 0.4012, 0.7489], ["Ba", 0.1071, 0.3155, 0.5571], ["O", 0.1702, 0.8659, 0.543], ["O", 0.0145, 0.9907, 0.9637], ["Sr", 0.7391, 0.1732, 0.8864], ["O", 0.9407, 0.0035, 0.63], ["O", 0.6043, 0.3238, 0.5396], ["Ba", 0.0421, 0.601, 0.6504], ["O", 0.4135, 0.4312, 0.7138], ["O", 0.1323, 0.8244, 0.6811], ["O", 0.785, 0.1433, 0.9642], ["Ba", 0.3555, 0.5896, 0.6268], ["Ba", 0.8359, 0.6229, 0.7708], ["Ba", 0.2715, 0.2177, 0.8077], ["O", 0.4874, 0.9815, 0.5437], ["Ba", 0.2398, 0.7133, 0.5675], ["O", 0.7037, 0.7948, 0.5408], ["Ba", 0.8591, 0.5643, 0.8811], ["Ba", 0.4709, 0.6774, 0.7189], ["Sr", 0.0776, 0.9642, 0.8758], ["Ba", 0.5523, 0.142, 0.9453], ["Ba", 0.931, 0.804, 0.559]]}, "definitions": "The barrier for holes is the channel's valence edge less the insulator's, and that for electrons is the insulator's conduction edge less the channel's. By our own rule, the glass's valence edge passes over one filled level for every 20 anions, which in oxides usually puts it 0.2 to 0.7 eV under the highest, and with nitrogen can put it further. Its conduction edge passes over up to as many empty levels that are spread over fewer than ten atoms.", "run_times": ["r²SCAN and HSE06 on the channel's crystal (4 atoms): 11 s on 16 vCPUs (Intel Xeon).", "melt, quench and vibrations of the glass with PET-MAD, 6 runs (92 atoms): 1,122 to 1,205 s each on 4 vCPUs (AMD EPYC, Intel Xeon).", "r²SCAN relaxation of the glass in the DFT code, 6 runs (92 atoms): 292 to 1,151 s each on 16 vCPUs (AMD EPYC, Intel Xeon).", "levels of the glass in the DFT code, once with HSE06 and twice with dielectric-dependent PBE0, 6 runs (92 atoms): 361 to 1,125 s each on 16 vCPUs (AMD EPYC, Intel Xeon).", "melt and quench of the insulator on the channel with PET-MAD, 10 runs (277 atoms): 1,008 to 3,112 s each on 16 vCPUs (AMD EPYC).", "r²SCAN relaxation of the stack in the DFT code, 10 runs (367 atoms): 576 to 1,759 s each on 16 vCPUs (AMD EPYC, Intel Xeon)."]}